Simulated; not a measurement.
{"formula": "Zn2GeSiN4", "space_group": "I-4", "property": "surface energy and band edges", "of": {"face": "(0 0 1)", "terminations": ["half a plane of ZnGe, with 2 N at 1.11 Å beneath it as cut", "half a plane of ZnGe, with 2 N at 1.11 Å beneath it as cut"]}, "method": {"name": "r²SCAN on a slab, with HSE06 for the band edges that are marked so", "program": "dft", "known_error": "We haven't tested such a face's values against measurement."}, "notes": ["The surface stress is rough: in our test on one face of a metal, it went from 0.8 to 1.9 N/m with the mesh and the thickness.", "The cut leaves half of one plane on each side, and a face that ends in a whole plane can have very different values.", "The cut breaks 9.9 Ge–N (1.86 Å) and 9.9 Zn–N (2.03 Å) bonds per nm², for the two new faces together.", "The slab's two sides end in the same planes, but their atoms may lie differently, so its energy and stress are their means, and any pair of numbers has one for each.", "The slab is bare and stoichiometric. A learned potential (PET-OMat) chose its cut and starting positions, from which r²SCAN relaxed it, with its middle held. A reconstruction may have been missed.", "The remaining notes are on the crystal's structure and ground state.", "The gap in r²SCAN is typically 20 to 30% too narrow, by our tests."], "caution": "Some of these results are doubtful; see the notes after them.", "structure": {"cell": {"a": 4.496, "c": 8.515}, "sites": [["Zn", "2a", 0, 0, 0], ["Zn", "2c", 0, 0.5, 0.25], ["Ge", "2b", 0, 0, 0.5], ["Si", "2d", 0, 0.5, 0.75], ["N", "8g", 0.2059, 0.2607, 0.6299]], "relaxed_in": "r²SCAN", "starting_structure": "a calculated one from the Open Quantum Materials Database", "slab": {"atoms": 80, "thickness_A": 21.3, "surface_cell": {"a": 6.36, "b": 6.36, "gamma": 90.0}}}, "values": {"mean_surface_energy_J_per_m2": 3.14, "ionisation_energy_eV": null, "electron_affinity_eV": null, "mean_tensile_surface_stress_averaged_over_directions_N_per_m": 0.8, "outer_atoms_move_out_from_slab_middle_A": [{"Zn": -0.46, "Ge": 0.15}, {"Zn": -0.4, "Ge": -0.02}]}, "ground_state": {"method": "r²SCAN", "program": "dft", "energy_above_hull_meV_per_atom": 9, "magnetic_order": "none"}, "notes_on_the_results": {"notes": ["Once relaxed, the slab seems to have an electric field inside, which tilts its levels from one face to the other. So its levels are unreliable, and aren't given as values.", "Relaxing forms new N–N bonds of 1.53 Å.", "The slab has no gap, because its faces have states of their own or charge passes between them. Moments or a larger reconstruction could open a gap and lower the energy."]}, "run_times": {"this_property": ["The learned potential PET-OMat, first guess at the structure, which DFT may not use (8 atoms): 9 s on 4 vCPUs (AMD EPYC).", "The learned potential PET-OMat, screening and relaxations of candidate slabs, 4 runs (at most 128 atoms): from 56 s (1 face) to 12 min (14 faces) on 16 vCPUs, summing to 16 min.", "r²SCAN single point, 21 runs: from 15 s (32 atoms, 16 k-points, cell with vacuum) to 9.7 min (112 atoms, 49 k-points, cell with vacuum) on 16 vCPUs (AMD EPYC), summing to 37 min.", "r²SCAN single point, 7 runs: from 10 s (8 atoms, 128 k-points) to 25 s (16 atoms, 96 k-points) on 4 vCPUs (AMD EPYC), summing to 2.1 min.", "r²SCAN relaxation in a fixed cell, 5 runs (cell with vacuum): from 20 s (32 atoms, 16 k-points, 5 steps) to 2.3 min (80 atoms, 36 k-points, 6 steps) on 16 vCPUs (AMD EPYC), summing to 4.9 min.", "r²SCAN single point with band energies (48 atoms, 16 k-points, bands at 38 k-points, cell with vacuum): 53 s on 16 vCPUs (AMD EPYC).", "r²SCAN single point with band energies (8 atoms, 75 k-points, bands at 1 k-point): 8 s on 4 vCPUs (AMD EPYC).", "HSE06 single point with band energies (8 atoms, 75 k-points, bands at 3 k-points): 15 s on 16 vCPUs (AMD EPYC).", "HSE06 single point, 2 runs (cell with vacuum): 3.9 min (32 atoms, 9 k-points) and 39 min (48 atoms, 16 k-points) on 16 vCPUs (AMD EPYC).", "Together these used 27 vCPU-hours.", "These runs were for 6 cuts of its faces together."]}}